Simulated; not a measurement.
{"formula": "DyAl3", "space_group": "P6_3/mmc", "property": "electric field gradients and quadrupole couplings", "method": {"name": "r²SCAN", "program": "our DFT code", "known_error": "In our tests on 74 crystals, 83 quadrupole couplings of various elements lay typically 10% from the measured ones, and within 25% four times in five, though small ones can be far off."}, "notes": ["The gradients are for atoms at rest. Vzz is the tensor's principal value of largest size. A coupling is the size of eQVzz/h, for the isotope's tabulated quadrupole moment Q (Stone, IAEA, INDC(NDS)-0833, 2021). A site's number counts its element's sites in the structure's order.", "In our tests on five metals of lanthanides with 4f in the core, each relaxed in both codes, our DFT code's and VASP's gradients at atoms other than the lanthanide and Pt differed by up to a quarter, and small ones and their asymmetries by more.", "Any hyperfine field from the 4f moments of Dy is left out.", "The remaining notes are on the crystal's structure and ground state.", "Dy is calculated as trivalent, with its 4f electrons held in the core, so their moment and levels are left out. Its PAW file is pslibrary's, regenerated with an added f projector that was set by agreement with VASP."], "caution": "Some of these results are doubtful; see the notes after them.", "values": {"sites": {"Dy1": {"Vzz_1e21_V_per_m2": null}, "Dy2": {"Vzz_1e21_V_per_m2": null}, "Al1": {"Vzz_1e21_V_per_m2": 2.02, "asymmetry": 0.24, "Vzz_axis": "at 45° to its shortest bond (to Al)", "isotope": "27Al", "quadrupole_coupling_size_MHz": 7.17, "highest_NQR_line_MHz": 2.13}, "Al2": {"Vzz_1e21_V_per_m2": -0.9, "asymmetry": 0.58, "Vzz_axis": "at right angles to c (towards a neighbouring Dy)", "isotope": "27Al", "quadrupole_coupling_size_MHz": 3.19, "highest_NQR_line_MHz": 0.903}}}, "structure": {"cell": {"a": 6.084, "c": 9.511}, "sites": [["Dy", "2a", 0, 0, 0], ["Dy", "2c", "1/3", "2/3", 0.25], ["Al", "6g", 0.5, 0, 0], ["Al", "6h", 0.8167, 0.6334, 0.25]], "relaxed_in": "r²SCAN", "starting_structure": "a calculated one from the Materials Project"}, "ground_state": {"method": "r²SCAN", "program": "our DFT code", "energy_above_hull_meV_per_atom": 6, "magnetic_order_without_4f_moments": "none"}, "notes_on_the_results": {"notes": ["In 10²¹ V/m², Vzz comes out as +7.29 (asymmetry 0.00) at Dy1 and −3.06 (asymmetry 0.00) at Dy2. That isn't given as a value, since the 4f electrons are frozen as a round shell, which leaves out their own gradient.", "By Löwdin's projections, Al1's p orbital along the axis of Vzz holds 0.61 electrons, and the two across it 0.74 each on average; Al2's p orbital along the axis of Vzz holds 0.74 electrons, and the two across it 0.69 each on average. These counts move charge from anions to cations, so they compare only between sites with like neighbours, and to about 0.03 electron. In our tests an imbalance of under 0.2 electron followed the gradient poorly.", "The remaining notes are on the crystal's structure and ground state.", "The crystal lies 6 meV per atom above another structure of this formula, one from the Materials Project in space group P6_3/mmc too but with its atoms arranged differently."]}, "run_times": {"this_property": ["Our DFT code, r²SCAN single point with electric field gradients (16 atoms, 847 k-points): 6 s on 16 vCPUs (AMD EPYC).", "Our DFT code, r²SCAN single point with electric field gradients (16 atoms, 384 k-points): 13 s on 4 vCPUs (AMD EPYC).", "Our DFT code, r²SCAN single point (16 atoms, 384 k-points): 21 s on 4 vCPUs (AMD EPYC).", "Together these used 3.9 vCPU-minutes."]}}